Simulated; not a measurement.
{"formula": "Tl2AgSbSe4", "space_group": "C2", "property": "relaxed structure and formation energy", "method": {"name": "r²SCAN+rVV10", "program": "our DFT code"}, "notes": ["The values with spin–orbit coupling rest on a further run, with no atom moved. All the others leave it out. In our tests on six compounds, our DFT code and VASP differed by 0.01 eV per atom on average in the coupling's effect on the formation energy.", "The hull is built from a list of measured and predicted phases of these elements, in the same method. Most of those were relaxed by a learned potential and then loosely by DFT, which in a few left the potential's cell as it was.", "In our tests the cohesive energies of 22 transition metals missed by 0.4 eV per atom on average, and a compound carries its elements' errors in proportion.", "Without spin–orbit coupling, which lowers free atoms of Tl, Pb, Bi and Po, the cohesive energy is too high.", "A label such as Tl1 counts that element's sites, in the structure's order.", "The formation energy is relative to hcp Tl, fcc Ag, rhombohedral Sb and trigonal Se.", "Our list of phases has no other structure of this formula, so none was compared.", "r²SCAN+rVV10 puts Cu's and Ag's filled d levels too high, so such a compound's gap is typically 0.6 to 1.1 eV too narrow, and can close."], "values": {"formation_energy_eV_per_atom": -0.273, "energy_above_hull_meV_per_atom": 41, "cohesive_energy_eV_per_atom": 2.96, "band_gap_eV": 0.74, "gap_is_direct": false, "least_direct_gap_eV": 0.99, "density_g_per_cm3": 6.77, "volume_Å3_per_atom": 29.25, "magnetic_order": "none", "formation_energy_with_spin_orbit_eV_per_atom": -0.235, "band_gap_with_spin_orbit_eV": 0.7, "least_direct_gap_with_spin_orbit_eV": 0.94, "dimensions_of_bonding": 3, "is_polar": true, "nearest_neighbours_Å": {"Sb–Se": 2.5, "Ag–Se": 2.56, "Tl–Se": 3.17}, "neighbours": {"Tl1": "6 Se (2 at 3.17, 2 at 3.22 and 2 at 3.51 Å), 1 Ag at 3.30 Å and 2 Tl at 3.78 Å", "Tl2": "8 Se at 3.33 to 3.70 Å and 2 Tl at 3.78 Å [TlSe₈ triangular dodecahedron]", "Ag": "4 Se (2 at 2.56 and 2 at 2.87 Å, the nearest two 169° apart) and 1 Tl at 3.30 Å [AgSe₄, with angles of 87, 97, 138 and 169°]", "Sb": "4 Se (2 at 2.50 and 2 at 2.52 Å) [SbSe₄ tetrahedron, angles 106 to 116°]", "Se1": "1 Sb at 2.52 Å, 1 Ag at 2.56 Å (Sb–Se–Ag 106°) and 3 Tl (1 at 3.17, 1 at 3.33 and 1 at 3.48 Å)", "Se2": "1 Sb at 2.50 Å, 1 Ag at 2.87 Å (Sb–Se–Ag 117°) and 4 Tl at 3.22 to 3.70 Å"}, "lowest_mixture_of_other_formulas": [{"formula": "TlSbSe2", "space_group": "P2_1/m", "share_of_atoms": 0.5, "formation_energy_eV_per_atom": -0.389, "structure_is_from": "the Materials Project"}, {"formula": "AgSe2", "space_group": "Pa-3", "share_of_atoms": 0.188, "formation_energy_eV_per_atom": -0.088, "structure_is_by_analogy": true}, {"formula": "TlAgSe", "space_group": "Pnma", "share_of_atoms": 0.188, "formation_energy_eV_per_atom": -0.304, "structure_is_from": "the Materials Project"}, {"formula": "TlSe", "space_group": "I4/mcm", "share_of_atoms": 0.125, "formation_energy_eV_per_atom": -0.371, "structure_is_from": "the Materials Project"}], "energy_above_that_mixture_meV_per_atom": 41}, "structure": {"cell": {"a": 10.385, "b": 8.119, "c": 7.35, "beta": 130.97}, "sites": [["Tl", "2a", 0, 0, 0], ["Tl", "2b", 0, 0.1115, 0.5], ["Ag", "2a", 0, 0.406, 0], ["Sb", "2b", 0, 0.616, 0.5], ["Se", "4c", 0.1741, 0.4351, 0.4537], ["Se", "4c", 0.1948, 0.7792, 0.8812]], "relaxed_in": "r²SCAN+rVV10", "before_relaxation": {"source": "a calculated one from the Alexandria database", "space_group": "C2", "cell": {"a": 10.619, "b": 8.38, "c": 7.706, "beta": 132.36}, "sites": [["Tl", "2a", 0, 0, 0], ["Tl", "2b", 0, 0.1518, 0.5], ["Ag", "2a", 0, 0.4147, 0], ["Sb", "2b", 0, 0.6514, 0.5], ["Se", "4c", 0.1671, 0.4769, 0.4441], ["Se", "4c", 0.2048, 0.8167, 0.8744]]}}, "notes_on_the_results": {"notes": ["DFT reaches this structure both by itself and after a learned potential has taken the relaxation's first steps. No distortion of lower symmetry was looked for, except any that an order of spins or orbitals brings, so the crystal may be unstable against one.", "Through its 6 Se, Tl1 shares faces with 2 Tl, edges with 2 Tl, 1 Ag and 2 Sb, and corners with 6 Tl (Tl–Se–Tl 132 to 156°), 4 Ag and 2 Sb. Through its 8 Se, Tl2 shares faces with 2 Tl, edges with 2 Tl, 4 Ag and 2 Sb, and corners with 10 Tl and 4 Sb. Through its 4 Se, Ag shares edges with 5 Tl, and corners with 4 Tl and 4 Sb. Through its 4 Se, Sb shares edges with 4 Tl, and corners with 6 Tl and 4 Ag.", "No moments survive from a start with parallel spins.", "The band gap is indirect, from the zone-boundary point k = (0, 1, 0) to a point near k = (0.06, 0.52, 0.43). The least direct gap lies at a point near k = (1, 0.44, −0.5). Here k is in the reciprocal axes of the conventional cell."], "on_the_method": {"known_error": "On compounds with a large volume per atom in our tests, it missed measured formation enthalpies by 0.06 eV per atom and volumes by 1.7% on average. Its competing phases and elements may have used any of our builds. Put on one zero, their energies agreed within 0.13 meV per atom in nine of ten, but about one magnetic run in fifty ended in another state."}}, "run_times": {"relaxation_and_ground_state": ["The learned potential PET-MAD, first guess at the structure, which DFT may not use (8 atoms): 17 s on 4 vCPUs (AMD EPYC).", "Our DFT code, r²SCAN+rVV10 single point, 3 runs (8 atoms): from 26 s (60 k-points) to 33 s (36 k-points, spin-polarised) on 4 vCPUs (Intel Xeon), summing to 91 s.", "Our DFT code, r²SCAN+rVV10 relaxation, 3 runs (8 atoms, 36 k-points): from 34 s (6 steps) to 59 s (9 steps) on 4 vCPUs (Intel Xeon), summing to 2.1 min.", "Our DFT code, r²SCAN+rVV10 relaxation (8 atoms, 180 k-points, 8 steps): 37 s on 16 vCPUs (Intel Xeon).", "Our DFT code, r²SCAN+rVV10 single point with band energies (8 atoms, 100 k-points, bands at 151 k-points): 19 s on 16 vCPUs (Intel Xeon).", "Our DFT code, r²SCAN+rVV10 single point with band energies, 2 runs (8 atoms, 100 k-points, bands at 15 k-points): 28 to 30 s each on 4 vCPUs (Intel Xeon).", "Our DFT code, r²SCAN+rVV10+SOC single point with band energies (8 atoms, 60 k-points, bands at 13 k-points): 19 s on 16 vCPUs (Intel Xeon).", "Together these used 40 vCPU-minutes."]}}